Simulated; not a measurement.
{"formula": "Ti3O5(OH)2", "space_group": "C2/m", "property": "each d shell's own U and V, and the gap and moments with them", "method": {"name": "linear response for U and V in r²SCAN, starting from the crystal as relaxed in r²SCAN+rVV10", "program": "dft", "settings": {"element": "Ti"}, "run_in": "r²SCAN+U+V", "as_run": ["The DFT code calculated U and V by linear response in r²SCAN, without spin and with no atom moved, and repeated that until they were self-consistent."], "by_quantity": ["band gap: r²SCAN with its own U and V"], "in_general": "U, the repulsion within a d shell, and V, that with the ligands' p shells, come from their occupations' response to shifted levels, self-consistently in r²SCAN, on the ground state's structure and magnetic order. A U belongs to its functional and orbitals, here the 2+ ions'. Gaps missed measured ones by 0.4 eV on average in chlorides, bromides and chalcogenides, and 1 in oxides. MnF₂'s is over 3 eV too narrow. The DFT code calculates the states, their responses and each U and V. Our own scripts take means, gaps and orbitals' shares from its outputs, and the middle of any V that it gives only as a range.", "caveats": ["U and V are calculated, but the orbitals on which they act were chosen here partly for giving gaps nearer to some measured ones, perhaps including this crystal's."]}, "notes": ["The DFT code calculated U and V by linear response in r²SCAN, without spin and with no atom moved, and repeated that until they were self-consistent."], "values": {"mean_U_by_linear_response_in_r²SCAN_in_eV": 6.02, "mean_V_to_the_ligands_by_linear_response_in_r²SCAN_in_eV": 1.25, "band_gap_by_r²SCAN+U+V_in_eV": 4.9, "band_gap_by_r²SCAN+U_with_its_own_U_and_no_V_in_eV": 4.23, "largest_moment_of_an_atom_by_r²SCAN+U+V_in_μB": 0}, "structure": {"cell": {"a": 15.793, "b": 3.724, "c": 9.412, "beta": 98.29}, "sites": [["Ti", "4i", 0.1229, 0, 0.349], ["Ti", "4i", 0.1736, 0, 0.0172], ["Ti", "4i", 0.2286, 0, 0.7162], ["O", "4i", 0.0131, 0, 0.3581], ["O", "4i", 0.0779, 0, 0.1165], ["O", "4i", 0.133, 0, 0.8322], ["O", "4i", 0.1695, 0, 0.545], ["O", "4i", 0.2393, 0, 0.244], ["O", "4i", 0.2936, 0, 0.9545], ["O", "4i", 0.3467, 0, 0.6699], ["H", "4i", 0.0163, 0, 0.104], ["H", "4i", 0.044, 0, 0.6983]], "relaxed_in": "r²SCAN+rVV10", "starting_structure": "a calculated one from the Materials Project"}, "notes_on_the_results": {"notes": ["U: Ti1 6.11, Ti2 5.93 and Ti3 6.02 eV. V: Ti–O 1.26 to 1.45 eV at 1.74 Å and 0.86 eV at 2.33 Å, with 0.91 to 1.57 eV at lengths between.", "Raising the d levels of one Ti atom drives electrons out of its shell at 0.304 per eV with the potential held, and at 0.116 once the other electrons have responded, on average over the Ti atoms. U is roughly the difference of those two rates' reciprocals.", "Occupations of the natural d orbitals, out of 1: Ti1, 1.89 electrons, 0.26, 0.23, 0.18, 0.16, 0.12 of each spin; Ti2, 1.91 electrons, 0.29, 0.25, 0.17, 0.13 × 2 of each spin; Ti3, 1.92 electrons, 0.27, 0.25, 0.17 × 2, 0.10 of each spin.", "Band gap: U and V give 4.90 eV, the same U alone gives 4.23 eV, and plain r²SCAN gives 3.54 eV.", "Within 0.3 eV of the k-mesh's band edges, the valence band is 93% O p and 5% Ti d, and the conduction band 91% Ti d and 6% O p. Here d is counted on the 2+ ions' orbitals."]}, "run_times": {"this_calculation": ["r²SCAN+U+V self-consistent Hubbard parameters by DFPT with ground states and bands (24 atoms, 10 k-points, 10-point q-mesh): 31 min on 16 vCPUs (Intel Xeon)."]}}